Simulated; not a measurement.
{"formula": "Rb4CdBr6", "space_group": "R-3c", "property": "dielectric response", "method": {"name": "r²SCAN perturbation theory for the field, and r²SCAN+rVV10 finite displacements for the vibrations, at 0 K", "program": "dft", "known_error": "In our tests against measurements, in r²SCAN, electronic permittivities of main-group and closed-shell compounds were typically 4% too high (65 crystals), and static ones under 20 were 4% off (85, mostly measured at room temperature)."}, "notes": ["The indices and the reflectance, at normal incidence, hold well below the gap and above the vibrations, and the polarisability is by Clausius and Mossotti's relation. A single permittivity is a mean over directions, and the single index and the reflectance follow from the mean electronic permittivity. The principal indices are listed lowest first, and the birefringence is their spread.", "Tensors have x along a and y in the plane of a and b, and a Born tensor is that of the atom at its site's listed position, with a row for each direction of the field. An element's sites are numbered in the structure's order.", "The listed frequencies are harmonic, at Γ and transverse, with each degenerate set given once. Stability away from Γ wasn't calculated.", "The remaining notes are on the crystal's structure and ground state.", "The gap of a halide in r²SCAN+rVV10 is typically 25 to 35% too narrow, by our tests."], "structure": {"cell": {"a": 12.919, "c": 16.189}, "sites": [["Rb", "6a", 0, 0, 0.25], ["Rb", "18e", 0.3773, 0, 0.25], ["Cd", "6b", 0, 0, 0], ["Br", "36f", 0.0304, 0.1908, 0.4]], "relaxed_in": "r²SCAN+rVV10", "starting_structure": "a measured one from the Crystallography Open Database"}, "values": {"static_permittivity": 5.77, "electronic_permittivity": 2.83, "ionic_permittivity": 2.94, "refractive_index": 1.68, "principal_refractive_indices": [1.683, 1.684, 1.684], "birefringence": 0.001, "reflectance_below_the_gap": 0.065, "electronic_polarisability_Å3_per_formula_unit": 35.3, "static_permittivity_tensor": [[5.91, 0, 0], [0, 5.91, 0], [0, 0, 5.48]], "electronic_permittivity_tensor": [[2.83, 0, 0], [0, 2.83, 0], [0, 0, 2.83]], "born_charges_e": [{"site": "Rb1", "mean": 1.14, "tensor": [[0.94, 0, 0], [0, 0.94, 0], [0, 0, 1.54]]}, {"site": "Rb2", "mean": 1.21, "tensor": [[1.17, 0, 0], [0, 1.34, 0.17], [0, 0.15, 1.13]]}, {"site": "Cd", "mean": 2.35, "tensor": [[2.34, 0.05, 0], [-0.05, 2.34, 0], [0, 0, 2.36]]}, {"site": "Br", "mean": -1.19, "tensor": [[-1.04, 0.16, -0.13], [0.12, -1.3, 0.24], [-0.11, 0.22, -1.21]]}], "infrared_active_frequencies_cm-1": [48, 51, 53, 58, 64, 71, 80, 85, 87, 88, 91, 97, 108, 112, 123, 134, 135], "permittivity_that_each_adds": [0.05, 0.03, 0.02, 0.03, 0.27, 0.09, 0.11, 0.0, 0.03, 0.02, 0.85, 0.05, 0.31, 0.74, 0.21, 0.12, 0.0], "other_optical_frequencies_cm-1": [23, 46, 49, 53, 56, 57, 60, 65, 70, 71, 72, 75, 83, 87, 90, 93, 98, 103, 105, 106, 113, 127, 133, 135, 138], "highest_polar_longitudinal_frequency_cm-1": 151}, "ground_state": {"method": "r²SCAN+rVV10", "program": "dft", "energy_above_hull_meV_per_atom": 0, "magnetic_order": "none"}, "notes_on_the_results": {"notes": ["Of the 2.94 that the ions add to the mean permittivity, 0.85 comes from the vibration at 91 cm⁻¹ (kinetic energy 52% Br, 33% Rb and 14% Cd), 0.74 from that at 112 cm⁻¹ (41% Br, 30% Rb and 29% Cd) and 0.31 from that at 108 cm⁻¹ (61% Br and 37% Rb). The lowest vibration that adds 0.1 or more is at 64 cm⁻¹ (57% Rb, 28% Br and 16% Cd), and adds 0.27. The polar vibrations' mean frequency, weighted by what each adds and taken over inverse squares, is 93 cm⁻¹. That leaves out those under 58 cm⁻¹, which together add only 0.10.", "The lowest optical vibration's kinetic energy is 56% Rb and 44% Br, and the highest one's 100% Br.", "The structure's symmetry forbids piezoelectricity."]}, "run_times": {"this_property": ["r²SCAN+rVV10 finite-difference Γ-point phonons with their ground state (22 atoms, 3×3×3 k-mesh): 77 s on 16 vCPUs (AMD EPYC).", "r²SCAN DFPT permittivity and Born charges with their ground state (22 atoms, 3×3×3 k-mesh, further k-points of its own for the field's response): 22 s on 16 vCPUs (AMD EPYC).", "Together these used 26 vCPU-minutes."]}}